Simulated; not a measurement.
{"formula": "Li2InSn", "space_group": "Pmmn", "property": "Mössbauer parameters", "of": {"nucleus": "119Sn"}, "method": {"name": "r²SCAN", "program": "dft", "known_error": "In our tests its isomer shifts missed 27 measured ones by 0.12 mm/s on average, and its splittings were typically a quarter off, and too large for tin(II)."}, "notes": ["The parameters are for atoms at rest. Velocities are for the γ ray of 23.87 keV. The splitting has the sign of eQVzz, for the excited level's tabulated quadrupole moment Q of −132 mb (Stone, IAEA, INDC(NDS)-0833, 2021).", "The isomer shift is against CaSnO₃ or SnO₂, from the density at the nucleus by a straight line that is fitted to the measured shifts of 27 sites. How well it ranks similar crystals hasn't been tested.", "Spin–orbit coupling is left out, which can move the gradients at and beside In and Sn. In our tests it moved some heavy elements' by next to nothing, and Bi's in Bi₂Se₃ by over half."], "values": {"sites": {"Sn": {"isomer_shift_mm_per_s": 2.17, "quadrupole_splitting_mm_per_s": -0.41, "Vzz_1e21_V_per_m2": 4.46, "asymmetry": 0.79, "Vzz_axis": "along b (towards a neighbouring In)"}}}, "structure": {"origin_choice": 2, "cell": {"a": 4.787, "b": 6.561, "c": 5.084}, "sites": [["Li", "4e", 0.25, 0.0009, 0.1777], ["In", "2a", 0.25, 0.25, 0.6825], ["Sn", "2b", 0.25, 0.75, 0.6953]], "relaxed_in": "r²SCAN", "starting_structure": "a calculated one from the Open Quantum Materials Database"}, "ground_state": {"method": "r²SCAN", "program": "dft", "energy_above_hull_meV_per_atom": 9, "magnetic_order": "none"}, "notes_on_the_results": {"notes": ["By Löwdin's projections, Sn's valence shell holds 1.48 s and 3.14 p electrons, of which the p orbital along the axis of Vzz holds 1.00 electrons, and the two across it 1.07 each on average. These counts move charge from anions to cations, so they compare only between sites with like neighbours, and to about 0.03 electron. In our tests an imbalance of under 0.2 electron followed the gradient poorly. In a few test crystals an s electron was worth about +3.6 mm/s of shift, and a p electron −0.4."]}, "run_times": {"this_property": ["r²SCAN single point with electric field gradients, 2 runs (8 atoms): 4 s (1,134 k-points) and 6 s (2,376 k-points) on 16 vCPUs (AMD EPYC).", "r²SCAN single point (8 atoms, 560 k-points): 9 s on 4 vCPUs (AMD EPYC).", "Together these used 3.3 vCPU-minutes."]}}